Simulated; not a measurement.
{"formula": "CsSCN", "space_group": "Pnma", "property": "surface energy and band edges", "of": {"face": "(1 0 0)", "termination": "S, with CsC at 1.25 Å beneath it as cut"}, "method": {"name": "r²SCAN+rVV10 on a slab, with HSE06 for the band edges that are marked so", "program": "dft", "known_error": "In our tests on ten faces, ionisation energies were on average 0.4 eV off in HSE06 and 0.8 in r²SCAN, and up to 1.1 and 1.7 too low (MgO), and seven faces' affinities 0.3 and 0.4 eV off on average, and up to 0.9 and 1.2; the surface energy is untested."}, "notes": ["The cut breaks 11.6 Cs–S (3.66 to 3.83 Å) and 3.9 Cs–N (3.16 Å) bonds per nm², for the two new faces together.", "The slab is bare and stoichiometric. A learned potential (PET-OMat) chose its cut and starting positions, from which r²SCAN+rVV10 relaxed it, with its middle held. A reconstruction may have been missed.", "The remaining notes are on the crystal's structure and ground state.", "The gap in r²SCAN+rVV10 is typically 20 to 30% too narrow, by our tests."], "structure": {"cell": {"a": 7.885, "b": 6.186, "c": 8.346}, "sites": [["Cs", "4c", 0.1768, 0.25, 0.1094], ["C", "4c", 0.1697, 0.25, 0.5605], ["N", "4c", 0.2845, 0.25, 0.4698], ["S", "4c", 0.0153, 0.25, 0.6906]], "relaxed_in": "r²SCAN+rVV10", "starting_structure": "a calculated one from the Materials Project", "slab": {"atoms": 48, "thickness_A": 23.7, "surface_cell": {"a": 6.19, "b": 8.35, "gamma": 90.0}}}, "values": {"surface_energy_J_per_m2": 0.22, "ionisation_energy_eV": 5.82, "electron_affinity_eV": 1.17, "ionisation_energy_hse06_eV": 6.28, "electron_affinity_hse06_eV": 0.83, "gap_at_face_eV": 4.65, "tensile_surface_stress_averaged_over_directions_N_per_m": 0.1, "outer_atoms_move_out_from_slab_middle_A": {"S": -0.04}}, "ground_state": {"method": "r²SCAN+rVV10", "program": "dft", "energy_above_hull_meV_per_atom": 9, "magnetic_order": "none"}, "notes_on_the_results": {"notes": ["Another cut of this face gives 0.36 J/m²."]}, "run_times": {"this_property": ["The learned potential PET-OMat, first guess at the structure, which DFT may not use (16 atoms): 9 s on 4 vCPUs (Intel Xeon).", "The learned potential PET-OMat, screening and relaxations of candidate slabs, 3 runs (at most 128 atoms): from 56 s (1 face) to 7.2 min (12 faces) on 16 vCPUs, summing to 9.9 min.", "r²SCAN+rVV10 relaxation in a fixed cell, 8 runs (cell with vacuum): from 20 s (32 atoms, 9 k-points, 5 steps) to 36 s (48 atoms, 6 k-points, 5 steps) on 16 vCPUs (Intel Xeon), summing to 3.7 min.", "r²SCAN+rVV10 single point, 8 runs (cell with vacuum): from 11 s (32 atoms, 9 k-points) to 40 s (48 atoms, 12 k-points) on 16 vCPUs (Intel Xeon), summing to 2.8 min.", "r²SCAN+rVV10 single point, 7 runs: from 7 s (16 atoms, 36 k-points) to 41 s (32 atoms, 4 k-points, cell with vacuum) on 4 vCPUs, summing to 2.3 min.", "r²SCAN+rVV10 single point with band energies, 4 runs (48 atoms, bands at 16 k-points, cell with vacuum): from 32 s (9 k-points) to 54 s (12 k-points) on 16 vCPUs (Intel Xeon), summing to 3.0 min.", "r²SCAN+rVV10 single point with band energies, 2 runs (16 atoms, bands at 1 k-point): 19 s (3×3×3 k-mesh) and 19 s (16 k-points) on 4 vCPUs (Intel Xeon).", "HSE06 single point with band energies (16 atoms, 3×3×3 k-mesh, bands at 2 k-points): 16 s on 16 vCPUs (Intel Xeon).", "HSE06 single point, 4 runs (32 atoms, 4 k-points, cell with vacuum): 22 to 44 s each on 16 vCPUs, summing to 2.0 min.", "Together these used 6.0 vCPU-hours.", "These runs were for 4 cuts of its faces together."]}}